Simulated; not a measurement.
{"property": "core-level binding energies and their shifts (XPS)", "surface": "fluorinated monoclinic HfO₂(001), with 7.6 bridging F per nm²", "species": "NF3 (nitrogen trifluoride), adsorbed whole. Its N is bonded to 1 Hf of the surface.", "structure_from": "r²SCAN+rVV10 in our DFT code relaxed it, after a search with a learned potential. It's the lowest structure found in which the adsorbate stays whole, but the search also met a lower product of a reaction. In that functional it lies at -0.55 eV from the clean slab and the free adsorbate.", "series": ["Core levels after adsorption of fluorinating gases on fluorinated monoclinic HfO₂(001), with 7.6 bridging F per nm², changing the gas", "Core levels after adsorption of the compounds MF3 on fluorinated monoclinic HfO₂(001), with 7.6 bridging F per nm², changing the central atom M", "Core levels after adsorption of NF3 on monoclinic HfO₂(001), changing how the surface is ended"], "slab": "The slab was cut from the bulk crystal, with 4 trilayers, of which the lowest is held. Water was split on it, at places that were sought with the learned potential PET-MAD and ranked in r²SCAN+rVV10, and each OH was then replaced by F. Its back has the same ending, which is held too. Here its cell has 19 F, 56 O, 32 Hf and N in all, on 1.06 nm², which makes 0.95 of the added species per nm². A form in which half of the F have changed places with O is lower by about 0.01 eV for each F. The clean face is metastable, as a rearranged form of a slab of 104 atoms lies about 0.2 eV lower in r²SCAN+rVV10.", "definition": "A binding energy is the energy that takes one electron out of that atom's core shell, with the other electrons relaxed and the nuclei held, as in the main line of an X-ray photoelectron spectrum (XPS). It counts from the clean face's vacuum level, with the substrate's own lines held where they are on the clean face, as spectra are aligned in practice. A measured spectrum counts from the sample's Fermi level, and so lies several eV lower, so it's the distances between the lines here, the substrate's included, that compare with one. A shift is this line less the other, so that a positive one is a higher binding energy. Its initial-state part is the change in the depth of the shell's Kohn–Sham level without a hole, and its final-state part is the rest, which is negative where the hole is better screened. Satellites, multiplets and vibrations are left out.", "method": "Plane-wave PAW DFT in VASP 6.6.1, in r²SCAN, HSE06 and PBEsol, all on that one structure, with a cutoff of 450 eV, real-space projectors, Gaussian smearing of 0.05 eV, the Γ point, and the Coulomb kernel cut off across the vacuum. The PAW files are F, O, Hf_sv_GW and N_GW. Each energy is the difference of two self-consistent total energies, with and without the hole (ΔSCF). The hole is spherical and has no spin, and the rest of the core is frozen. The runs have no spin. The electron leaves the slab. Our own classical correction turns the thin slab, with a hole in every cell, into a thick solid with one hole. It treats the hole as a charge in a layered dielectric (after Komsa and Pasquarello, Phys. Rev. Lett. 110, 095505, 2013), whose permittivity is the slab's own answer to a field in r²SCAN. With a hole the bands' fillings are held, with few or no empty bands, so VASP's warnings of too few bands and of their order are expected. The energy is minimised until a step gains under 3 meV, or for at most 16 steps (twice, if those still gain over 30), in PBEsol from the ground state's orbitals, and then in each other functional from the last one's. That aims at the state which grows out of the ground state, though where the hole pulls an empty level down, electrons can drift into it. Charges are Bader's, from critic2, and count the hole's own. They're only a rough guide to a shift, since a hole makes its atom's basin swell, and the border between two atoms of one element moves easily. So a species' gain of Bader electrons overstates what the hole draws from the slab, most of all where its atom is bonded to the surface. A bond here is a distance within about 0.4 Å of the sum of two covalent radii.", "scale": "The calculation gives only differences, so each functional is made to match one measured line of each element, which no shift depends on: N 1s at 405.52 eV in NH3 gas (as given by Jana and Herbert, 2023); F 1s at 694.31 eV in HF gas (as given by Beach, 1985); Hf 4f7/2 at 14.2 eV from the Fermi level in hafnium (as given by the X-Ray Data Booklet), with HSE06 made to match r²SCAN on HfCl4 gas instead; O 1s at 539.9 eV in H2O gas (as given by Ozaki et al., 2016). ", "known_errors": "Our lab check was on OH, water and small molecules on oxides, half of them on TiO₂. r²SCAN missed 14 measured shifts between two lines of one element in one sample by 0.30 eV on average, or 11% of their mean size (HSE06 by 0.31 eV and PBEsol by 0.29 eV), and by 1.1 at most, and had the right sign in 14 of the 14 of 0.2 eV or more. It missed 4 distances between lines of unlike elements by 0.34 eV on average, or 0.16% (HSE06 by 0.26 eV and PBEsol by 0.53 eV), and by 0.5 at most. That met our own marks. It had no case like this one, with such a species on this sort of substrate, so these values' errors may be larger. A transition metal's own line in a compound is less sure: r²SCAN missed 6 measured shifts of Ti, Cr, Fe and Co between gases by 0.45 eV on average, or 18% (HSE06 by 0.30 eV). The scale of Hf is set in a metallic crystal, and carries over to other materials less well. On such scales r²SCAN's binding energies of gases were off from measurements by -0.1 to +0.1 eV for Sn, -1.2 to -0.3 eV for Ti, -1.1 to -0.3 eV for Cr, +0.3 to +0.4 eV for Fe and +0.2 to +0.9 eV for Co (at most 0.3%), and no other element was tested. A distance between such a line and another element's has that error too, and shifts between like compounds should be surer. On the molecules by which we chose the PAW files, r²SCAN's shifts differed on average from those of all-electron PySCF, whose whole core relaxes, by 0.04 eV for N (1%; 8 molecules; 0.02 eV in the final-state part alone), 0.03 eV for F (3%; 8 molecules; 0.01 eV in the final-state part alone), 0.04 eV for Hf (2%; 3 molecules; 0.25 eV in the final-state part alone) and 0.03 eV for O (2%; 8 molecules; 0.05 eV in the final-state part alone). In tests on a few insulators and semiconductors, a line moved by 0.03 eV on average and 0.16 at most with the holes twice as far apart, at the same coverage (21 holes, in PBEsol); by 0.03 eV on average and 0.10 at most with a thicker slab (9 holes, in PBEsol); by 0.01 eV on average and 0.08 at most with a finer k-mesh (15 holes, in PBEsol); by 0.03 eV on average and 0.13 at most with a cutoff of 600 eV and exact projectors (9 holes, in r²SCAN). Between our thin slabs of one compound, the distance of the substrate's own lines from each other varies by up to about 0.4 eV (0.7 in SrTiO₃). No shift of a surface species from a free molecule was checked against measurements, and such a one also has the error of the face's vacuum level. The lines are for this coverage, and include the field of the species in the other cells. In three PBEsol tests outside metals, a quarter of the coverage moved a line by 0.14 to 0.37 eV, or 14 to 27% of the species' change to the vacuum level. A line also depends on its structure: bonds 0.02 Å shorter moved one molecule's Hf 4f by 0.22 eV.", "substrate": {"about": "Its own lines are of a hole on one atom near the clean slab's middle, which is only 5 Å under its outermost atoms, moved by their initial-state shifts to the mean of that element's atoms there.", "binding_energy_eV": {"Hf 4f7/2": {"r²SCAN": 22.56, "HSE06": 22.59, "PBEsol": 22.15}, "O 1s": {"r²SCAN": 536.44, "HSE06": 536.48, "PBEsol": 536.52}}, "standard_deviation_of_those_atoms'_levels_in_r²SCAN_eV": {"Hf": 0.04, "O": 0.17}, "electronic_permittivity_in_the_slab's_middle_in_r²SCAN": 4.3, "change_of_the_vacuum_level_from_the_clean_face's_in_r²SCAN_eV": -0.27}, "lines": [{"line": "N 1s", "atom": "N1", "which_is": "N in NF3, bonded to 3 F, and to Hf of the surface", "atoms_like_it_with_itself": 1, "bond_lengths_ang": {"F": [1.36, 1.36, 1.38], "surface Hf": [2.63]}, "height_over_the_clean_face's_outermost_heavy_atom_ang": 1.3, "doubt": "Its energy was slow to settle, probably as electrons drifted into a level that the hole pulls down. So every functional's value may include some or all of that transfer, and a measured line may be split, or lie higher. ", "binding_energy_eV": {"r²SCAN": 413.6, "HSE06": 414.1, "PBEsol": 413.46}, "shifts": [{"from": "free NF3's N bonded to 3 F", "eV": {"r²SCAN": -0.61, "HSE06": -0.42, "PBEsol": -0.67}, "initial-state_part_in_r²SCAN_eV": 1.32, "final-state_part_in_r²SCAN_eV": -1.93}], "in_r²SCAN": {"bader_charge_without_and_with_the_hole_e": [0.85, 0.54], "species'_gain_of_bader_electrons_with_the_hole": 0.27, "correction_for_the_hole's_images_already_included_eV": 3.27}}, {"line": "F 1s", "atom": "F2", "which_is": "F in NF3, bonded to N", "atoms_like_it_with_itself": 3, "bond_lengths_ang": {"N": [1.36]}, "height_over_the_clean_face's_outermost_heavy_atom_ang": 1.8, "doubt": "Its energy was slow to settle, probably as electrons drifted into a level that the hole pulls down. So every functional's value may include some or all of that transfer, and a measured line may be split, or lie higher. ", "binding_energy_eV": {"r²SCAN": 694.27, "HSE06": 694.45, "PBEsol": 694.15}, "shifts": [{"from": "free NF3's F bonded to N", "eV": {"r²SCAN": -0.53, "HSE06": -0.41, "PBEsol": -0.62}, "initial-state_part_in_r²SCAN_eV": 0.99, "final-state_part_in_r²SCAN_eV": -1.52}], "in_r²SCAN": {"bader_charge_without_and_with_the_hole_e": [-0.27, 0.23], "species'_gain_of_bader_electrons_with_the_hole": 0.21, "correction_for_the_hole's_images_already_included_eV": 3.35}}, {"line": "Hf 4f7/2", "atom": "Hf3", "which_is": "surface Hf bonded to 4 O and 2 F, and to N of the species", "atoms_like_it_with_itself": 1, "bond_lengths_ang": {"O": [1.93, 2.03, 2.11, 2.19], "F": [2.09, 2.14], "species N": [2.63]}, "height_over_the_clean_face's_outermost_heavy_atom_ang": -1.1, "binding_energy_eV": {"r²SCAN": 22.71, "HSE06": 22.75, "PBEsol": 22.29}, "shifts": [{"from": "the substrate's own line", "eV": {"r²SCAN": 0.15, "HSE06": 0.17, "PBEsol": 0.15}, "initial-state_part_in_r²SCAN_eV": -0.16, "final-state_part_in_r²SCAN_eV": 0.31}], "in_r²SCAN": {"bader_charge_without_and_with_the_hole_e": [2.64, 2.81], "correction_for_the_hole's_images_already_included_eV": 2.86}}], "agreement_of_the_functionals": {"shifts_whose_sign_they_agree_on": 3, "shifts_whose_sign_they_disagree_on": 0, "their_mean_span": "0.16 eV, or 37% of the shifts' mean size"}, "clean_face's_top_atoms'_binding_energies_in_r²SCAN_eV": ["F bonded to 2 Hf, 0.0 Å deep: 690.91", "Hf bonded to 4 O and 2 F, 1.1 Å deep: 22.73", "Hf bonded to 5 O and 2 F, 1.4 Å deep: 22.87", "F bonded to 2 Hf, 0.6 Å deep: 691.46"], "structure": {"about": "In Å, with z along the outward normal. The atoms with lines are numbered, and the rest of the species and the slab's nearest atoms follow.", "cell_ang": [[10.179, 0.0, 0.0], [0.0, 10.368, 0.0], [0.0, 0.0, 23.0]], "atoms": ["N1 0.00 0.00 0.00", "F2 1.07 -0.65 0.52", "Hf3 -0.94 -0.54 -2.39", "F 0.37 1.33 0.09", "F -0.94 -0.12 0.98", "O -2.24 0.60 -1.52", "O 0.41 0.85 -3.02", "F -1.91 -2.01 -1.27", "O -1.48 -2.06 -3.75", "F 0.73 -1.82 -1.98", "O -1.93 0.47 -4.05", "F 0.73 3.42 -1.93", "O 2.93 0.61 -1.51", "F 3.17 -2.01 -1.31", "F -1.90 3.16 -1.31", "Hf -3.00 1.97 -2.69", "Hf 2.11 1.96 -2.68", "Hf -0.36 1.58 -4.96", "Hf -2.98 -3.22 -2.67", "Hf -2.59 -1.05 -5.40"]}, "run_times": ["the ground state of a slab in VASP, in PBEsol and then r²SCAN and then HSE06, with its answer to a field (108 atoms): 2,502 s on 16 vCPUs (Intel Xeon).", "a core hole of a slab in VASP, in PBEsol and then r²SCAN and then HSE06, 3 runs (108 atoms): 1,086 to 2,484 s each on 16 vCPUs (AMD EPYC, Intel Xeon)."]}